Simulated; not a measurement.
{"formula": "HfTiN2", "space_group": "P4/mmm", "property": "pair of antisites", "of": {"defect": "Hf and Ti on each other's sites", "charge": 0}, "method": {"name": "r²SCAN supercell, relaxed in a fixed cell", "program": "dft", "known_error": "It wasn't checked against measurement; in seven tests a larger cell changed it by up to 0.34 eV, and may change it by more where the two atoms aren't neighbours or leave their sites."}, "notes": ["Two nearby atoms of unlike elements, from among Hf and Ti, were exchanged in a supercell of 68 atoms that repeats every 9.3 Å, and all atoms were relaxed in the fixed cell.", "The values leave out spin–orbit coupling."], "values": {"energy_to_exchange_two_nearby_atoms_eV": -0.12}, "structure": {"cell": {"a": 3.116, "c": 4.395}, "sites": [["Hf", "1a", 0, 0, 0], ["Ti", "1d", 0.5, 0.5, 0.5], ["N", "1b", 0, 0, 0.5], ["N", "1c", 0.5, 0.5, 0]], "relaxed_in": "r²SCAN", "starting_structure": "an ordered model of a disordered alloy, made by putting other elements into a structure from the Materials Project or the Crystallography Open Database and relaxing it with the learned potential PET-OMat"}, "ground_state": {"method": "r²SCAN", "program": "dft", "energy_above_hull_meV_per_atom": 46, "magnetic_order": "none"}, "notes_on_the_results": {"notes": ["The pair is Hf–Ti (3.11 Å), whose exchange takes −0.12 eV. Since that is below zero, the crystal is lower with some atoms exchanged than in this order.", "The mean distance to the atoms that were nearest to each site goes from 2.20 to 2.17 Å with Ti on Hf's site (6 N) and from 2.20 to 2.22 Å with Hf on Ti's site (6 N).", "A learned potential (PET-OMat) gave DFT its first guess, and found no other low minimum by pushing the atoms around this pair, leaving aside any in which it goes back.", "The remaining notes are on the crystal's structure and ground state.", "Another structure of this formula, one from Alexandria in space group I4_1/amd, lies 6 meV per atom below the crystal."]}, "run_times": {"this_property": ["The learned potential PET-OMat, relaxations of a supercell with an antisite pair (68 atoms, 1 defect position): 24 s on 16 vCPUs (Intel Xeon).", "r²SCAN relaxation in a fixed cell (68 atoms, 3×3×3 k-mesh, 4 steps): 70 s on 16 vCPUs (AMD EPYC).", "r²SCAN relaxation in a fixed cell (68 atoms, 3×3×3 k-mesh, 4 steps): 5 s on one H100 GPU.", "r²SCAN single point (68 atoms, 3×3×3 k-mesh, spin-polarised): 2.8 min on 16 vCPUs (AMD EPYC).", "r²SCAN single point, 2 runs (68 atoms): 6 s (3×3×3 k-mesh, spin-polarised) and 13 s (210 k-points) on one H100 GPU.", "r²SCAN single point, 2 runs (4 atoms): 12 s (459 k-points) and 54 s (3,570 k-points) on 4 vCPUs (Intel Xeon).", "Together these used 74 vCPU-minutes and 24 s of an H100.", "Its runs, timed or not, include those on the perfect crystal."]}}